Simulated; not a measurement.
{"formula": "AgCuAl2O4", "space_group": "P-6m2", "property": "vacancy", "of": {"defect": "Al vacancy", "charge": 0}, "method": {"name": "r²SCAN supercell, relaxed in a fixed cell", "program": "dft", "known_error": "In 25 pure metals the vacancy's energy was 0.3 eV from the measured one on average and up to 1.1 eV off, and five vacancies other than O's in compounds with a gap were 0.2 to 1.1 eV too low; no alloy or metallic compound was checked, and of magnetic compounds only two oxides, whose O vacancies were 0.3 and 0.9 eV too high."}, "notes": ["Only the neutral defect was calculated, though in a crystal with a gap a charged one may cost less.", "The remaining notes are on the crystal's structure and ground state.", "r²SCAN binds monovalent Cu in oxides too weakly against divalent Cu and the metal, by about 0.1 eV for each Cu atom in our test against measurement. So it makes Cu₂O unstable against CuO and Cu, though the real one is stable.", "r²SCAN puts Cu's and Ag's filled d levels too high, so such a compound's gap is typically 0.8 to 1.5 eV too narrow, and can close."], "structure": {"cell": {"a": 2.864, "c": 11.775}, "sites": [["Ag", "1a", 0, 0, 0], ["Cu", "1d", "1/3", "2/3", 0.5], ["Al", "2i", "2/3", "1/3", 0.2606], ["O", "2g", 0, 0, 0.1794], ["O", "2h", "1/3", "2/3", 0.3421]], "relaxed_in": "r²SCAN", "starting_structure": "a calculated one from the Open Quantum Materials Database"}, "values": {"formation_energy_with_its_atom_put_in_its_element_eV": null, "element_as": null, "change_of_net_moment_muB": null}, "ground_state": {"method": "r²SCAN", "program": "dft", "energy_above_hull_meV_per_atom": 27, "magnetic_order": "none"}, "notes_on_the_results": {"notes": ["Its energy isn't settled. The electrons or holes that it frees crowd the bands of so small a supercell, which can make its energy far too high. In a supercell of 128 atoms that repeats every 11.5 Å, the calculation gave 7.51 eV for the vacancy, against fcc Al (space group Fm-3m). That is after 2.24 eV was taken off, by an estimate, for electrons or holes that crowd the bands. A lone vacancy's energy in this crystal may be very different, so nothing here counts as a value. A learned potential (PET-OMat) gave DFT its first guess. Six further starting structures for DFT had a new bond between two of the vacancy's anions, or one anion moved into the empty site. Those gave no clearly lower form."]}, "run_times": {"this_property": ["The learned potential PET-OMat, relaxations of a supercell with a vacancy (127 atoms, 1 defect position): 61 s on 16 vCPUs (Intel Xeon).", "r²SCAN relaxation in a fixed cell, 15 runs (2×2×2 k-mesh): from 36 s (127 atoms, 5 steps) to 4.5 min (127 atoms, 14 steps) on 16 vCPUs (AMD EPYC), summing to 28 min.", "r²SCAN single point, 16 runs (127 atoms): from 26 s (2×2×2 k-mesh) to 95 s (2×2×2 k-mesh, spin-polarised) on 16 vCPUs (AMD EPYC), summing to 18 min.", "r²SCAN single point, 2 runs (8 atoms): 6 s (128 k-points) and 7 s (432 k-points) on 4 vCPUs (AMD EPYC).", "Together these used 13 vCPU-hours.", "Its runs, timed or not, include those on the perfect crystal, but not any shared ones behind its element's energy."]}}